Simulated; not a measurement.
{"formula": "CsK2Sr2Cl7", "space_group": "C2/m", "property": "relaxed structure and formation energy", "method": {"name": "r²SCAN+rVV10", "program": "dft"}, "notes": ["A learned potential took the relaxation's first steps, and DFT finished it. No distortion of lower symmetry was looked for, except any that an order of spins or orbitals brings, so the crystal may be unstable against one.", "The hull is built from a list of measured and predicted phases of these elements, in the same method. Most of those were relaxed by a learned potential and then loosely by DFT, which in a few left the potential's cell as it was.", "A label such as Cl1 counts that element's sites, in the structure's order.", "The formation energy is relative to bcc Cs, bcc K, fcc Sr (ferromagnetic in r²SCAN+rVV10, unlike the real metal; the moments lower that metal by about 8 meV per Sr atom) and Cl₂ molecules.", "Our list of phases has no other structure of this formula, so none was compared.", "The gap of a halide in r²SCAN+rVV10 is typically 25 to 35% too narrow, by our tests."], "values": {"formation_energy_eV_per_atom": -2.545, "energy_above_hull_meV_per_atom": 88, "cohesive_energy_eV_per_atom": 3.85, "band_gap_eV": 5.25, "gap_is_direct": false, "least_direct_gap_eV": 5.35, "density_g_per_cm3": 2.5, "volume_Å3_per_atom": 35.11, "magnetic_order": "none", "dimensions_of_bonding": 3, "is_polar": false, "nearest_neighbours_Å": {"Sr–Cl": 2.79, "K–Cl": 2.98, "Cs–Cl": 3.84}, "neighbours": {"Cs": "12 Cl (4 at 3.84, 4 at 3.96 and 4 at 3.97 Å) [CsCl₁₂ cuboctahedron]", "K": "6 Cl at 2.98 to 3.67 Å [2 more Cl at 4.12 Å]", "Sr": "6 Cl at 2.79 to 2.85 Å [SrCl₆ octahedron, angles 86 to 100°]", "Cl1": "2 Sr at 2.85 Å (180° apart) and 4 Cs at 3.97 Å", "Cl2": "1 Sr at 2.79 Å and 2 K at 2.98 and 3.25 Å", "Cl3": "2 Sr at 2.80 and 2.82 Å (174° apart), 2 K at 3.38 and 3.67 Å and 2 Cs at 3.84 and 3.96 Å"}, "lowest_mixture_of_other_formulas": [{"formula": "CsSr2Cl5", "space_group": "P2_1/c", "share_of_atoms": 0.667, "formation_energy_eV_per_atom": -2.806, "structure_is_by_analogy": true}, {"formula": "KCl", "space_group": "Fm-3m", "share_of_atoms": 0.333, "formation_energy_eV_per_atom": -2.288, "structure_is_from": "the Materials Project"}], "energy_above_that_mixture_meV_per_atom": 88}, "structure": {"cell": {"a": 7.947, "b": 7.931, "c": 13.802, "beta": 104.41}, "sites": [["Cs", "2a", 0, 0, 0], ["K", "4i", 0.1105, 0, 0.3608], ["Sr", "4i", 0.4132, 0, 0.7871], ["Cl", "2b", 0, 0.5, 0], ["Cl", "4i", 0.2615, 0, 0.5817], ["Cl", "8j", 0.1714, 0.2549, 0.7975]], "relaxed_in": "r²SCAN+rVV10", "before_relaxation": {"source": "a calculated one from the Alexandria database", "space_group": "C2/m", "cell": {"a": 8.156, "b": 8.028, "c": 14.341, "beta": 105.73}, "sites": [["Cs", "2a", 0, 0, 0], ["K", "4i", 0.109, 0, 0.3696], ["Sr", "4i", 0.4007, 0, 0.7908], ["Cl", "2b", 0, 0.5, 0], ["Cl", "4i", 0.2598, 0, 0.5869], ["Cl", "8j", 0.1459, 0.2446, 0.7966]]}}, "notes_on_the_results": {"notes": ["Through its 6 Cl, Sr shares corners with 5 Sr (Sr–Cl–Sr 174 to 180°). That count leaves out Cs and K.", "No moments survive from a start with parallel spins.", "The band gap is indirect, from the zone-boundary point k = (1, 0, −0.5) to Γ. The least direct gap lies at Γ. Here k is in the reciprocal axes of the conventional cell."], "on_the_method": {"known_error": "On compounds with a large volume per atom in our tests, it missed measured formation enthalpies by 0.06 eV per atom and volumes by 1.7% on average. Its competing phases and elements may have used any of our builds. Put on one zero, their energies agreed within 0.13 meV per atom in nine of ten, but about one magnetic run in fifty ended in another state."}}, "run_times": {"relaxation_and_ground_state": ["The learned potential PET-MAD, first guess at the structure, which DFT may not use (12 atoms): 10 s on 4 vCPUs (AMD EPYC).", "r²SCAN+rVV10 single point (12 atoms, 24 k-points, spin-polarised): 21 s on 4 vCPUs (Intel Xeon).", "r²SCAN+rVV10 relaxation, 2 runs (12 atoms): 11 s (96 k-points, 2 steps) and 20 s (24 k-points, 9 steps) on 16 vCPUs (Intel Xeon).", "r²SCAN+rVV10 single point with band energies (12 atoms, 24 k-points, bands at 79 k-points): 13 s on 16 vCPUs (Intel Xeon).", "r²SCAN+rVV10 single point with band energies (12 atoms, 24 k-points, bands at 20 k-points): 21 s on 4 vCPUs (Intel Xeon).", "Together these used 15 vCPU-minutes."]}}